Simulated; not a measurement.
{"formula": "Fe4Pd15Sn", "space_group": "P4/mmm", "property": "electric field gradients and quadrupole couplings", "method": {"name": "r²SCAN", "program": "our DFT code", "known_error": "In our tests on 74 crystals, none a known magnet or with a U, 83 quadrupole couplings lay typically 10% from the measured ones, but small ones can be far off, and in four salts with nearly degenerate d orbitals Fe's Mössbauer splittings were mostly 1.6 to 3 times too large."}, "notes": ["The gradients are for atoms at rest. Vzz is the tensor's principal value of largest size. A coupling is the size of eQVzz/h, for the isotope's tabulated quadrupole moment Q (Stone, IAEA, INDC(NDS)-0833, 2021). A site's number counts its element's sites in the structure's order.", "Spin–orbit coupling is left out, which can move the gradients at and beside Sn. In our tests it moved some heavy elements' by next to nothing, and Bi's in Bi₂Se₃ by over half.", "The gradients are those of the magnetic state, whose order, uneven filling of the orbitals or slight distortion can give a site a gradient or an asymmetry that the structure's symmetry forbids. Where it makes a site's atoms differ, the largest is given. An NQR line leaves out the hyperfine field of that order, which would split it.", "The remaining notes are on the crystal's structure and ground state.", "r²SCAN puts the magnetic metals Cr, Fe and Co too low in energy beside many of their compounds, so one that has been made can seem unstable, most of all where that element is among its competing phases.", "r²SCAN can give a metal moments that are too large, or that the real one lacks, and can choose the wrong order."], "caution": "Some of these results are doubtful; see the notes after them.", "structure": {"cell": {"a": 3.898, "c": 19.37}, "sites": [["Fe", "2g", 0, 0, 0.2044], ["Fe", "2g", 0, 0, 0.4013], ["Pd", "1c", 0.5, 0.5, 0], ["Pd", "2e", 0, 0.5, 0.5], ["Pd", "2h", 0.5, 0.5, 0.2052], ["Pd", "2h", 0.5, 0.5, 0.4018], ["Pd", "4i", 0, 0.5, 0.107], ["Pd", "4i", 0, 0.5, 0.3037], ["Sn", "1a", 0, 0, 0]], "relaxed_in": "r²SCAN", "starting_structure": "a calculated one from the Alexandria database"}, "values": {"sites": {"Fe1": {"Vzz_1e21_V_per_m2": 0.07, "asymmetry": 0.0}, "Fe2": {"Vzz_1e21_V_per_m2": -0.35, "asymmetry": 0.0}, "Pd1": {"Vzz_1e21_V_per_m2": -7.89, "asymmetry": 0.0, "Vzz_axis": "along c", "isotope": "105Pd", "quadrupole_coupling_size_MHz": 126, "highest_NQR_line_MHz": 37.8}, "Pd2": {"Vzz_1e21_V_per_m2": -2.83, "asymmetry": 0.11, "Vzz_axis": "at right angles to c", "isotope": "105Pd", "quadrupole_coupling_size_MHz": 45.2, "highest_NQR_line_MHz": 13.5}, "Pd3": {"Vzz_1e21_V_per_m2": -3.63, "asymmetry": 0.0, "Vzz_axis": "along c", "isotope": "105Pd", "quadrupole_coupling_size_MHz": 58.0, "highest_NQR_line_MHz": 17.4}, "Pd4": {"Vzz_1e21_V_per_m2": -2.4, "asymmetry": 0.0, "Vzz_axis": "along c", "isotope": "105Pd", "quadrupole_coupling_size_MHz": 38.2, "highest_NQR_line_MHz": 11.5}, "Pd5": {"Vzz_1e21_V_per_m2": -5.91, "asymmetry": 0.04, "Vzz_axis": "at right angles to c", "isotope": "105Pd", "quadrupole_coupling_size_MHz": 94.3, "highest_NQR_line_MHz": 28.3}, "Pd6": {"Vzz_1e21_V_per_m2": -2.83, "asymmetry": 0.02, "Vzz_axis": "at right angles to c", "isotope": "105Pd", "quadrupole_coupling_size_MHz": 45.1, "highest_NQR_line_MHz": 13.5}, "Sn": {"Vzz_1e21_V_per_m2": 0.48, "asymmetry": 0.0}}}, "ground_state": {"method": "r²SCAN", "program": "our DFT code", "energy_above_hull_meV_per_atom": 10, "magnetic_order": "antiferromagnetic", "kind_of_order_is_decided_in_this_method": false}, "notes_on_the_results": {"notes": ["By Löwdin's projections, Pd1's d orbitals hold 9.38 electrons, and dxy + dx²−y² − (dxz + dyz)/2 − dz² is −0.07, with z along the axis of Vzz; Pd3's d orbitals hold 9.36 electrons, and dxy + dx²−y² − (dxz + dyz)/2 − dz² is −0.01, with z along the axis of Vzz; Pd5's d orbitals hold 9.37 electrons, and dxy + dx²−y² − (dxz + dyz)/2 − dz² is −0.03, with z along the axis of Vzz. These counts move charge from anions to cations, so they compare only between sites with like neighbours, and to about 0.03 electron. A positive imbalance makes Vzz more positive, but uneven p orbitals, which aren't counted, often outweigh it.", "The gradient at Pd1, Pd2, Pd3, Pd4, Pd5 and Pd6 is what is left of large parts that cancel. In our repeats of gradients over 0.3 × 10²¹ V/m² that passed our other checks, our DFT code's and VASP's sizes differed by over a quarter at 3 of 36 sites of Pd and 12 of 55 of Pt.", "At Fe1, Fe2 and Sn, a coarser mesh of k-points may change the gradient by up to a quarter, or by 0.04 × 10²¹ V/m² where it is small.", "The remaining notes are on the crystal's structure and ground state.", "The magnetic order is undecided, since the lowest states are too close to rank with confidence."]}, "run_times": {"this_property": ["Our DFT code, r²SCAN single point with electric field gradients, 2 runs (40 atoms, spin-polarised): 2.8 min (128 k-points) and 3.8 min (196 k-points) on 16 vCPUs (Intel Xeon).", "Our DFT code, r²SCAN single point (40 atoms, 392 k-points, spin-polarised): 9.6 min on 16 vCPUs (Intel Xeon).", "Together these used 4.3 vCPU-hours."]}}